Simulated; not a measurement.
{"formula": "Ca2MnRh4Sb3", "space_group": "P-4m2", "property": "plasma frequency and Fermi velocity", "method": {"name": "r²SCAN", "program": "The DFT code and BoltzTraP2 26.3.1", "known_error": "In our tests on 28 metals, its plasma frequencies missed the measured ones by 13% in the median and were mostly too high, most of all in the magnets Fe and FeSn, at 1.7 and 2.6 times the measured."}, "notes": ["BoltzTraP2 interpolated the bands from 840 irreducible k-points. The sums over the Fermi surface are at 300 K, without spin–orbit coupling. The plasma frequency is Drude's, unscreened. All electrons are taken to have one mean free path λ, which isn't calculated. Correlations that make electrons heavier are left out.", "These are the figures of the magnetic order that is given, and can change much with that order.", "The remaining notes are on the crystal's structure and ground state.", "r²SCAN can give a metal moments that are too large, or that the real one lacks, and can choose the wrong order."], "structure": {"cell": {"a": 4.319, "c": 10.887}, "sites": [["Ca", "2g", 0, 0.5, 0.2465], ["Mn", "1a", 0, 0, 0], ["Rh", "1c", 0.5, 0.5, 0.5], ["Rh", "1d", 0, 0, 0.5], ["Rh", "2g", 0, 0.5, 0.87], ["Sb", "1b", 0.5, 0.5, 0], ["Sb", "2g", 0, 0.5, 0.6358]], "relaxed_in": "r²SCAN", "starting_structure": "a calculated one from the Alexandria database"}, "values": {"plasma_frequency_eV": 2.36, "rms_fermi_velocity_1e5_m_per_s": 2.92, "resistivity_times_mean_free_path_1e-16_ohm_m2": 28.2, "lowest_plasma_frequency_eV": 1.36, "highest_plasma_frequency_eV": 2.72, "resistivity_times_mean_free_path_along_best_axis_1e-16_ohm_m2": 21.2, "resistivity_times_mean_free_path_along_worst_axis_1e-16_ohm_m2": 85.1}, "ground_state": {"method": "r²SCAN", "program": "dft", "energy_above_hull_meV_per_atom": 39, "magnetic_order": "antiferromagnetic"}, "notes_on_the_results": {"notes": ["The plasma frequency is 2.72 eV in the ab plane and 1.36 along c, with a root mean square of 2.36. On their own k-mesh, these sums have 0.51 states per eV and atom at the Fermi level.", "The resistivity times λ is 21.2 × 10⁻¹⁶ Ω m² in the ab plane and 85.1 along c, with a harmonic mean of 28.2."]}, "run_times": {"this_property": ["r²SCAN single point with band energies, 11 runs (20 atoms, 243 k-points, spin-polarised): from 54 s (bands at 30 k-points) to 6.0 min (bands at 320 k-points) on 16 vCPUs (AMD EPYC), summing to 42 min.", "BoltzTraP2, band interpolation and Boltzmann transport, 5 runs (20 atoms, 18 bands): from 3 s (30 irreducible k-points) to 10 s (840 irreducible k-points) on 4 vCPUs, summing to 25 s.", "Together these used 11 vCPU-hours."]}}